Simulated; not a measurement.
{"formula": "Au4GaBi", "space_group": "C2/m", "property": "electric field gradients and quadrupole couplings", "method": {"name": "r²SCAN", "program": "dft", "known_error": "These runs use's own PAW data, which differ from the ground state's."}, "notes": ["Spin–orbit coupling is left out, which can move the gradients at and beside Au and Bi. In our tests it moved some heavy elements' by next to nothing, and Bi's in Bi₂Se₃ by over half."], "caution": "Some of these results are doubtful; see the notes after them.", "structure": {"cell": {"a": 14.163, "b": 5.616, "c": 6.454, "beta": 95.93}, "sites": [["Au", "4g", 0, 0.2392, 0], ["Au", "4i", 0.2665, 0, 0.287], ["Au", "8j", 0.1091, 0.2454, 0.3971], ["Ga", "4i", 0.4485, 0, 0.2933], ["Bi", "4i", 0.1773, 0, 0.863]], "relaxed_in": "r²SCAN", "starting_structure": "a calculated one from the Alexandria database"}, "values": {"sites": {"Au1": {"Vzz_1e21_V_per_m2": 9.84, "asymmetry": 0.92, "isotope": "197Au", "quadrupole_coupling_size_MHz": 130, "highest_NQR_line_MHz": 73.7}, "Au2": {"Vzz_1e21_V_per_m2": -12.2, "asymmetry": 0.07, "isotope": "197Au", "quadrupole_coupling_size_MHz": 161, "highest_NQR_line_MHz": 80.8}, "Au3": {"Vzz_1e21_V_per_m2": -17.4, "asymmetry": 0.9, "isotope": "197Au", "quadrupole_coupling_size_MHz": 230, "highest_NQR_line_MHz": 129}, "Ga": {"Vzz_1e21_V_per_m2": -6.43, "asymmetry": 0.01, "isotope": "69Ga", "quadrupole_coupling_size_MHz": 26.6, "highest_NQR_line_MHz": 13.3}, "Bi": {"Vzz_1e21_V_per_m2": -19.5, "asymmetry": 0.49, "Vzz_axis": "along a", "isotope": "209Bi", "quadrupole_coupling_size_MHz": 199, "highest_NQR_line_MHz": 32.6}}}, "ground_state": {"method": "r²SCAN", "program": "dft", "energy_above_hull_meV_per_atom": 76, "magnetic_order": "none"}, "notes_on_the_results": {"notes": ["The gradients are for atoms at rest. Vzz is the tensor's principal value of largest size. A coupling is the size of eQVzz/h, for the isotope's tabulated quadrupole moment Q (Stone, IAEA, INDC(NDS)-0833, 2021, and for Bi arXiv:2503.19488). A site's number counts its element's sites in the structure's order.", "By Löwdin's projections in the DFT code, Bi's p orbital along the axis of Vzz holds 1.09 electrons, and the two across it 1.01 each on average. These counts move charge from anions to cations, so they compare only between sites with like neighbours, and to about 0.03 electron. In our tests an imbalance of under 0.2 electron followed the gradient poorly.", "The gradient at Au1, Au2 and Au3 is less sure than the known error says. Those of linear gold(I) were 11 to 38% too small, and those of square-planar gold(III) up to 1.9 mm/s off, most of all where the measured one is near zero.", "At Au1, Au2, Au3 and Ga, a coarser mesh of k-points may change the gradient by up to a quarter, or by 0.04 × 10²¹ V/m² where it is small.", "Where the asymmetry is near 1, Vzz's sign and axis say little."]}, "run_times": {"this_property": ["r²SCAN single point with electric field gradients (12 atoms, 800 k-points): 27 s on 16 vCPUs (Intel Xeon).", "r²SCAN single point with electric field gradients on a coarser k-mesh as a check (12 atoms, 384 k-points): 1.9 min on 4 vCPUs (Intel Xeon).", "r²SCAN single point (12 atoms, 360 k-points): 37 s on 16 vCPUs (Intel Xeon).", "Together these used 25 vCPU-minutes."]}}